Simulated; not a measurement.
{"formula": "YFeO3", "space_group": "Pnma", "property": "the electronic and static permittivities, Born charges and optical vibrations at Γ", "method": {"name": "the dielectric response, starting from the crystal as relaxed in B3LYP", "program": "our DFT code", "run_in": "B3LYP", "as_run": ["Our DFT code calculated the response to a field and the vibrations at Γ by perturbation theory in B3LYP, for the relaxed crystal, in its magnetic order. The force constants come from a coarser k-mesh than usual, on which soft polar vibrations come out too soft."], "by_quantity": ["birefringence: B3LYP, of the electrons alone, at long wavelengths; in size", "refractive index: B3LYP, of the electrons alone, at long wavelengths"], "in_general": "Perturbation theory gives the electronic permittivity and, except in most magnets, the Born charges. Where it can't take the ground state's functional, another stands in. Harmonic vibrations give the ions' part. Against measurements, r²SCAN's electronic permittivity was typically 5% off (HSE06's 2%), at worst 31% high or 66% low, and the top frequency 3%. Across 120 crystals, r²SCAN's static permittivity was typically 4% off below 20, and 21% above. Our DFT code gives the electrons' response and force constants. A repeat uses VASP. Our own scripts take slopes where runs give only forces or Berry phases, impose symmetry and sum rules, find the modes, and apply Gonze and Lee's formulas."}, "notes": ["Our DFT code calculated the response to a field and the vibrations at Γ by perturbation theory in B3LYP, for the relaxed crystal, in its magnetic order. The force constants come from a coarser k-mesh than usual, on which soft polar vibrations come out too soft."], "values": {"electronic_permittivity": 5.27, "static_permittivity": 32.0, "refractive_index": 2.295, "birefringence": 0.059, "lowest_optical_vibration_at_Γ_in_cm⁻¹": 89, "highest_vibration_at_Γ_without_the_longitudinal_shift_in_cm⁻¹": 635, "highest_vibration_at_Γ_with_the_longitudinal_shift_in_cm⁻¹": 641}, "structure": {"cell": {"a": 5.629, "b": 7.686, "c": 5.319}, "sites": [["Y", "4c", 0.0683, 0.25, 0.481], ["Fe", "4a", 0, 0, 0], ["O", "4c", 0.4575, 0.25, 0.6145], ["O", "8d", 0.1959, 0.5591, 0.6945]], "relaxed_in": "B3LYP", "starting_structure": "a measured one from the Crystallography Open Database"}, "notes_on_the_results": {"notes": ["Electronic permittivity ε∞, with the ions held: 5.40 along a, 5.13 along b and 5.27 along c, with a mean of 5.27. Well below the gap and above the vibrations, the mean gives a refractive index of 2.295, and the birefringence is 0.059.", "Born charges in e, as means over directions: Y +3.80, Fe +4.16, O1 −2.66 (principal values −3.32, −2.72 and −1.94), O2 −2.65 (principal values −3.48, −2.35 and −2.13).", "Static permittivity, with the ions free and the cell held: 29.1 along a, 35.9 along b and 31.1 along c, with a mean of 32.0. Of the 26.7 that the ions add to the mean, 5.60 comes from the vibration at 147 cm⁻¹ (kinetic energy 64% O, 23% Y and 13% Fe), 4.36 from that at 228 cm⁻¹ (63% Fe and 32% O) and 3.66 from that at 287 cm⁻¹ (48% O and 48% Fe). The lowest vibration that adds 0.1 or more is at 130 cm⁻¹ (62% Y and 34% Fe), and adds 0.40. The polar vibrations' mean frequency, weighted by what each adds and taken over inverse squares, is 206 cm⁻¹.", "Optical vibrations at Γ, without the longitudinal shift, run from 89 to 635 cm⁻¹, and number 57. The lowest one's kinetic energy is 63% Y, 20% O and 16% Fe, and the highest one's 100% O. With the field that a long polar wave brings, the highest frequency in any direction is 641 cm⁻¹, and that vibration's kinetic energy is 78% O and 13% Fe."]}, "run_times": {"this_calculation": ["Our DFT code, B3LYP DFPT Γ-point phonons with their ground state (20 atoms, 24 k-points, spin-polarised): 42 min on 32 vCPUs (AMD EPYC).", "Our DFT code, B3LYP single point (20 atoms, 24 k-points, spin-polarised): 2.6 min on 16 vCPUs (AMD EPYC).", "Our DFT code, B3LYP DFPT permittivity and Born charges with their ground state (20 atoms, 24 k-points, spin-polarised): 14 min on 32 vCPUs (Intel Xeon).", "Together these used 30 vCPU-hours."]}}